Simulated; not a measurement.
{"formula": "Ag3Ge5P6", "space_group": "I-43m", "property": "second-order optical susceptibility", "method": {"name": "r²SCAN perturbation theory to third order, for the electrons at low frequency with the ions held", "program": "The DFT code, with our own scripts for the figures over directions", "known_error": "In our tests on CdTe, ZnGeP₂, GaAs and ZnO, whose gaps in r²SCAN are under 1.5 eV, the largest entries were 1.2, 1.2, 1.35 and 3.2 times those measured with infrared light (ZnO's by Zu et al., arXiv:2304.14532), and a smaller entry was far rougher."}, "notes": ["The response has local fields but no excitons, and keeps r²SCAN's own gap, which is about 0.7 eV on its k-mesh, though a mesh can miss the band edges.", "d is half of χ⁽²⁾, in Voigt's notation with x, y and z along a, b and c. Symmetry, and Kleinman's at low frequency, gives the entries that aren't listed, and all change sign in the inverted crystal.", "A powder's d is Kurtz and Perry's root mean square over orientations, which ignores phase matching. The largest d is a size, without its sign.", "A direction in square brackets is a lattice vector's."], "values": {"powder_d_pm_per_V": 13.5, "largest_d_with_pump_and_harmonic_polarised_alike_pm_per_V": 18.5, "light_polarised_for_that_d": "along [111]", "d_pm_per_V": {"d14": -16.0}, "refractive_index": 3.966, "miller_ratio_pm_per_V": 0.004}, "structure": {"cell": {"a": 10.358}, "sites": [["Ag", "12e", 0.1951, 0, 0], ["Ge", "8c", 0.2123, 0.2123, 0.2123], ["Ge", "12d", 0.25, 0.5, 0], ["P", "24g", 0.1284, 0.1284, 0.6391]], "relaxed_in": "r²SCAN", "starting_structure": "a measured one from the Crystallography Open Database"}, "ground_state": {"method": "r²SCAN", "program": "dft", "energy_above_hull_meV_per_atom": 0, "magnetic_order": "none"}, "notes_on_the_results": {"notes": ["Miller's ratio is the powder's d over the cube of the mean linear susceptibility. The run bounds its own numerical error at 0.07 pm/V in an entry of d.", "The remaining notes are on the crystal's structure and ground state.", "At its size, the gap in r²SCAN is typically 20 to 40% too narrow, by our tests, and can be under half the real one."]}, "run_times": {"this_property": ["r²SCAN DFPT Raman tensors and χ⁽²⁾ with their ground state (28 atoms, 3×3×3 k-mesh, 5×5×5 k-mesh for the density and further k-points of its own for the field's response): 16 min on 16 vCPUs (AMD EPYC)."]}}